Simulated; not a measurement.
{"formula": "KSc2F7", "space_group": "Cmmm", "property": "dielectric response", "method": {"name": "r²SCAN perturbation theory, at 0 K", "program": "dft", "known_error": "In our tests against measurements, in r²SCAN, electronic permittivities under 5, in transition metals' compounds, were typically 10% off (4 crystals), and static ones under 20 were 4% off (85, mostly measured at room temperature)."}, "notes": ["The indices and the reflectance, at normal incidence, hold well below the gap and above the vibrations, and the polarisability is by Clausius and Mossotti's relation. A single permittivity is a mean over directions, and the single index and the reflectance follow from the mean electronic permittivity. The principal indices are listed lowest first, and the birefringence is their spread.", "Tensors have x along a and y in the plane of a and b, and a Born tensor is that of the atom at its site's listed position, with a row for each direction of the field. An element's sites are numbered in the structure's order.", "The listed frequencies are harmonic, at Γ and transverse, with each degenerate set given once. Stability away from Γ wasn't calculated.", "The remaining notes are on the crystal's structure and ground state.", "The gap of a halide in r²SCAN is typically 25 to 35% too narrow, by our tests."], "structure": {"cell": {"a": 6.525, "b": 10.59, "c": 4.043}, "sites": [["K", "2a", 0, 0, 0], ["Sc", "4j", 0, 0.3068, 0.5], ["F", "2c", 0.5, 0, 0.5], ["F", "4i", 0, 0.2968, 0], ["F", "8q", 0.1893, 0.1444, 0.5]], "relaxed_in": "r²SCAN", "starting_structure": "a calculated one from the Materials Project"}, "values": {"static_permittivity": 9.1, "electronic_permittivity": 2.29, "ionic_permittivity": 6.81, "refractive_index": 1.51, "principal_refractive_indices": [1.501, 1.507, 1.533], "birefringence": 0.032, "reflectance_below_the_gap": 0.042, "electronic_polarisability_Å3_per_formula_unit": 10.0, "static_permittivity_tensor": [[11.6, 0, 0], [0, 8.23, 0], [0, 0, 7.46]], "electronic_permittivity_tensor": [[2.35, 0, 0], [0, 2.27, 0], [0, 0, 2.25]], "born_charges_e": [{"site": "K", "mean": 1.21, "tensor": [[1.09, 0, 0], [0, 1.28, 0], [0, 0, 1.27]]}, {"site": "Sc", "mean": 3.69, "tensor": [[3.89, 0, 0], [0, 3.48, 0], [0, 0, 3.7]]}, {"site": "F1", "mean": -1.3, "tensor": [[-0.7, 0, 0], [0, -2.53, 0], [0, 0, -0.66]]}, {"site": "F2", "mean": -1.29, "tensor": [[-0.72, 0, 0], [0, -0.68, 0], [0, 0, -2.47]]}, {"site": "F3", "mean": -1.18, "tensor": [[-1.69, 0.16, 0], [0.21, -1.09, 0], [0, 0, -0.77]]}], "infrared_active_frequencies_cm-1": [84, 92, 110, 121, 163, 191, 207, 247, 324, 379, 381, 382, 478, 545], "permittivity_that_each_adds": [1.32, 0.35, 1.14, 0.15, 0.38, 0.01, 0.25, 0.7, 0.83, 0.32, 0.0, 0.8, 0.53, 0.05], "other_optical_frequencies_cm-1": [107, 135, 145, 155, 159, 177, 302, 334, 364, 395, 447, 476, 483], "highest_polar_longitudinal_frequency_cm-1": 651}, "ground_state": {"method": "r²SCAN", "program": "dft", "energy_above_hull_meV_per_atom": 0, "magnetic_order": "none"}, "notes_on_the_results": {"notes": ["Of the 6.81 that the ions add to the mean permittivity, 1.32 comes from the vibration at 84 cm⁻¹ (kinetic energy 82% K and 16% F), 1.14 from that at 110 cm⁻¹ (70% K and 29% F) and 0.83 from that at 324 cm⁻¹ (62% F and 37% Sc). The polar vibrations' mean frequency, weighted by what each adds and taken over inverse squares, is 133 cm⁻¹.", "The lowest optical vibration's kinetic energy is 82% K and 16% F, and the highest one's 98% F.", "The structure's symmetry forbids piezoelectricity."]}, "run_times": {"this_property": ["r²SCAN DFPT Γ-point phonons, permittivity and Born charges with their ground state (10 atoms, 72 k-points, further k-points of its own for the field's response): 17 s on 16 vCPUs (AMD EPYC)."]}}